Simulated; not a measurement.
{"formula": "Ni6Zn2C", "space_group": "P4/mmm", "property": "relaxed structure and formation energy", "method": {"name": "r²SCAN", "program": "dft", "known_error": "On magnetic metals in our tests, it missed measured formation enthalpies by 0.08 eV per atom and volumes by 2% on average. Its competing phases and elements may have used any of our builds. Put on one zero, their energies agreed within 0.13 meV per atom in nine of ten, but about one magnetic run in fifty ended in another state."}, "notes": ["A learned potential took the relaxation's first steps, and DFT finished it. No distortion of lower symmetry was looked for, except any that an order of spins or orbitals brings, so the crystal may be unstable against one.", "The hull is built from a list of measured and predicted phases of these elements, in the same method. Most of those were relaxed by a learned potential and then loosely by DFT, which in a few left the potential's cell as it was.", "In our tests the cohesive energies of 22 transition metals missed by 0.4 eV per atom on average, and a compound carries its elements' errors in proportion.", "The states at the Fermi level are averaged over about 0.1 eV.", "A label such as Ni1 counts that element's sites, in the structure's order."], "caution": "Some of these results are doubtful; see the notes after them.", "structure": {"cell": {"a": 3.709, "c": 6.942}, "sites": [["Ni", "2e", 0, 0.5, 0.5], ["Ni", "2f", 0, 0.5, 0], ["Ni", "2g", 0, 0, 0.2649], ["Zn", "2h", 0.5, 0.5, 0.2621], ["C", "1a", 0, 0, 0]], "relaxed_in": "r²SCAN", "before_relaxation": {"source": "a calculated one from the Alexandria database", "space_group": "P4/mmm", "cell": {"a": 3.743, "c": 7.037}, "sites": [["Ni", "2e", 0, 0.5, 0.5], ["Ni", "2f", 0, 0.5, 0], ["Ni", "2g", 0, 0, 0.264], ["Zn", "2h", 0.5, 0.5, 0.262], ["C", "1a", 0, 0, 0]]}}, "values": {"formation_energy_eV_per_atom": -0.109, "energy_above_hull_meV_per_atom": 63, "cohesive_energy_eV_per_atom": 4.38, "band_gap_eV": 0.0, "states_at_fermi_level_per_eV_per_atom": 0.18, "unenhanced_sommerfeld_coefficient_mJ_per_K2_per_mol_of_atoms": 0.43, "density_g_per_cm3": 8.61, "volume_Å3_per_atom": 10.61, "magnetic_order": "antiferromagnetic", "kind_of_order_is_decided_in_this_method": false, "net_moment_μB_per_formula_unit": 0.0, "dimensions_of_bonding": 3, "is_polar": false, "nearest_neighbours_Å": {"Ni–C": 1.84, "Ni–Ni": 2.47, "Ni–Zn": 2.48}, "neighbours": {"Ni1": "8 Ni (4 at 2.47 and 4 at 2.62 Å) and 4 Zn at 2.48 Å [cuboctahedron]", "Ni2": "2 C at 1.85 Å (180° apart), 4 Zn at 2.60 Å and 8 Ni (4 at 2.61 and 4 at 2.62 Å)", "Ni3": "1 C at 1.84 Å, 8 Ni (4 at 2.47 and 4 at 2.61 Å) and 4 Zn at 2.62 Å", "Zn": "12 Ni (4 at 2.48, 4 at 2.60 and 4 at 2.62 Å) [cuboctahedron]", "C": "6 Ni (2 at 1.84 and 4 at 1.85 Å) [CNi₆ octahedron]"}, "shortest_distances_of_other_pairs_Å": {"Zn–Zn": 3.3}, "lowest_mixture_of_other_formulas": [{"formula": "NiZn", "space_group": "P4/mmm", "share_of_atoms": 0.444, "formation_energy_eV_per_atom": -0.254, "structure_is_from": "the Materials Project"}, {"formula": "Ni", "share_of_atoms": 0.444}, {"formula": "C", "share_of_atoms": 0.111}], "energy_above_that_mixture_meV_per_atom": 4}, "notes_on_the_results": {"notes": ["The formation energy is relative to ferromagnetic fcc Ni, hcp Zn and graphite.", "The crystal lies 63 meV per atom above another structure of this formula, one built by analogy with a form of Ni₆Zn₂N, in space group Fm-3m. That structure has a formation energy of −0.172 eV per atom and 10.5 Å³ per atom, and is listed with 9 atoms in its primitive cell. On its own mesh of k-points, that structure's gap is zero in r²SCAN.", "The relaxed crystal is itself among the listed phases, one from Alexandria.", "The magnetic order is undecided, since the lowest states are too close to rank with confidence. Only some starts reach its moments, and DFT often gives such a metal moments that the real one lacks, so this one's may not be real.", "It has no gap, as the valence and conduction bands overlap, by at least 0.65 eV."]}, "run_times": {"relaxation_and_ground_state": ["The learned potential PET-OMat, first guess at the structure, which DFT may not use (9 atoms): 10 s on 4 vCPUs (Intel Xeon).", "r²SCAN single point, 11 runs: from 8 s (9 atoms, 400 k-points, light settings) to 33 s (18 atoms, 196 k-points, spin-polarised, light settings) on 4 vCPUs (AMD EPYC), summing to 3.2 min.", "r²SCAN single point, 4 runs (18 atoms, spin-polarised): from 22 s (200 k-points, light settings) to 34 s (192 k-points, light settings) on 16 vCPUs (AMD EPYC), summing to 1.8 min.", "r²SCAN relaxation (9 atoms, 384 k-points, 5 steps): 19 s on 4 vCPUs (AMD EPYC).", "r²SCAN relaxation (18 atoms, 484 k-points, spin-polarised, 6 steps): 42 s on 16 vCPUs (AMD EPYC).", "r²SCAN single point with band energies, 5 runs (18 atoms, 484 k-points, spin-polarised): from 23 s (bands at 10 k-points) to 50 s (bands at 187 k-points) on 16 vCPUs (AMD EPYC), summing to 2.6 min.", "Together these used 97 vCPU-minutes."]}}